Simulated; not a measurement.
{"formula": "Zn2AlO2N", "space_group": "Cmc2_1", "property": "point defect", "of": {"defect": "F on O's site"}, "method": {"name": "r²SCAN supercell at one k-point, searched from several starting structures in PBEsol, relaxed in VASP, given its energies by single points in our DFT code, corrected for its size, and set against HSE06's band edges", "program": "VASP 6.6.1 for the supercells' structures, with our DFT code for their energies, our DFT code for the band edges and the permittivity, and pydefect 0.10.1 for the correction", "known_error": "Twenty donors' levels were 0.15 eV from measured ones on average, but the seven deeper than 0.1 eV were 0.4 off and the worst 1.4; formation energies were 0.5 eV off for Schottky and Frenkel pairs, nearly all in halides, and a like calculation of neutral oxygen vacancies was 0.8 eV off. All those tests but the oxygen vacancies' had VASP's energies for the supercells, and not our DFT code's. The cells weren't relaxed again in our DFT code, which would usually change the energies only slightly."}, "notes": ["Charges from +1 to −1 were calculated, in a supercell of 72 atoms whose images lie 9.5 Å apart. There, at one mean-value k-point, away from Γ, VASP relaxed eleven defect structures with PBEsol, and then, with r²SCAN, the best at each charge that the defect held. A relaxation stops, often at its first step in the second functional, once it is predicted to gain under 4 meV more in the first or 8 meV in the second, and that gain is counted. One that runs out of steps may have up to 50 meV left. The size correction (after Kumagai and Oba) uses a static permittivity of 8.0 to 10.1 by axis.", "The remaining notes are on the crystal's structure and ground state.", "The gap of an oxide of Zn, Cd, In or tetravalent Sn in r²SCAN is often half the real one."], "caution": "Some of these results are doubtful; see the notes after them.", "values": {"host_band_gap_eV": 3.31, "stable_charges": [1, 0], "transition_levels": [{"charges": "+1/0", "above_valence_band_eV": 3.26, "below_conduction_band_eV": 0.05, "kind": "shallow donor"}], "formation_energy_with_fermi_level_at_valence_band_top_eV": {"+1": -1.73, "0": 1.53}, "formation_energy_with_fermi_level_in_mid_gap_eV": -0.08, "growth_for_these_energies": {"chemical_potentials_from_elements_at_0_K_eV": {"F": -4.07, "O": -3.43}, "in_equilibrium_with": ["the phases into which the crystal would decompose, in its place", "elemental Zn", "solid Zn₃N₂ from the Materials Project", "solid ZnAl₂O₄ from the Materials Project", "solid AlF₃ from the Materials Project", "solid ZnAlON from OQMD"]}}, "structure": {"cell": {"a": 9.463, "b": 5.531, "c": 5.169}, "sites": [["Zn", "8b", 0.1594, 0.1751, 0], ["Al", "4a", 0, 0.3406, 0.4963], ["O", "8b", 0.1551, 0.1761, 0.6045], ["N", "4a", 0, 0.3548, 0.1405]], "relaxed_in": "r²SCAN", "starting_structure": "a calculated one from the Alexandria database"}, "ground_state": {"method": "r²SCAN", "program": "our DFT code", "energy_above_hull_meV_per_atom": 10, "magnetic_order": "none"}, "notes_on_the_results": {"notes": ["Aligned by the mean electrostatic potential, HSE06's valence-band top lies 0.75 eV below r²SCAN's, and its conduction-band bottom 0.25 eV above r²SCAN's, whose gap is 2.31 eV with the supercell's settings. Unless it is said below, a deep level stays put while those edges move, so its depth changes by that edge's shift.", "The formation energies and levels are from single points in our DFT code with r²SCAN, at the same k-point, on the structures that VASP relaxed: the perfect cell's and the defect's at charges of +1 and −1. The elements' energies are our DFT code's too, as the chemical potentials are. The structures, the spins, the orbitals that decide which states count and the band masses are VASP's. So are r²SCAN's own gap and band edges above.", "The level (+1/0) is shallow: no deeper state of its electron was found by a search that began in PBEsol, and a hydrogen-like model with a calculated band mass of 0.28 free-electron masses binds it by roughly 0.049 eV.", "At a charge of +1, it has 1 Al at 1.83 Å, where O had 1 Al at 1.81 Å and 3 Zn at 2.01 to 2.04 Å (of which 3 Zn are now 2.27 to 2.36 Å away).", "By these energies the crystal can't form from N₂ and O₂ at 1000 K and 1 bar (−1.03 eV for N and −1.10 eV for O), so, of the growths that its competing phases allow, the one that needs the least of those gases is taken, whether or not it is the best. These energies put the crystal 10 meV per atom above its competing phases of other formulas, which is within the functional's error, so it is taken as level with them, which narrows the chemical potentials' range or fixes them.", "At a charge of −1 the extra electrons spread widely from each of the search's usual starting structures that settled in PBEsol, whose conduction band lies too low. So four distorted starting structures were relaxed again at a k-point where that band lies 1.16 eV higher. The lowest structure that kept those electrons localised was relaxed in r²SCAN at the usual k-point, and kept them there too.", "With the Fermi level at the valence-band top, the formation energy is 6.03 eV at a charge of −1. By these runs that charge is never stable, and in a larger cell the defect may not keep it.", "With the Fermi level less than 1.73 eV above the valence-band top its energy is below zero, so it would form until it had pushed the Fermi level back.", "Only the nearest neighbours are listed, so longer bonds may be left out. HSE06 often makes so wide a gap too narrow, by a few tenths of an eV or, in the widest, by over 2 eV, so levels may lie further from one edge or both than is given, and one just inside the true gap may be missed. The edges' error also passes into the formation energies of charged states, and of those with a shallow or localised carrier."]}, "run_times": {"this_property": ["Our DFT code, r²SCAN single point, 4 runs: from 8 s (12 atoms, 72 k-points) to 22 s (72 atoms, 1 k-point) on 4 vCPUs, summing to 71 s.", "Our DFT code, HSE06 single point with band energies (12 atoms, 105 k-points, bands at 4 k-points): 80 s on 16 vCPUs (AMD EPYC).", "Our DFT code, r²SCAN single point with band energies (12 atoms, 126 k-points, bands at 4 k-points): 25 s on 4 vCPUs (Intel Xeon Platinum 8259CL).", "Our DFT code, r²SCAN DFPT Γ-point phonons, permittivity and Born charges with their ground state (12 atoms, 120 k-points, further k-points of its own for the field's response): 38 s on 16 vCPUs (AMD EPYC).", "pydefect, finite-size charge corrections, 11 runs: 2 to 3 s each on 4 vCPUs, summing to 23 s.", "Its runs, timed or not, include those on the perfect crystal, and any on an element, but not those behind its hull of competing phases."]}}